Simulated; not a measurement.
{"formula": "Ag6SiO4(SeO4)", "space_group": "I4_1/amd", "property": "point defect", "of": {"defect": "interstitial Ag"}, "method": {"name": "HSE06 supercell at one k-point, with the atoms held where r²SCAN left them after a search in PBEsol, and corrected for its size", "program": "VASP 6.6.1, with our DFT code for the band gap and the permittivities, and pydefect 0.10.1 for the correction", "known_error": "This sort of defect wasn't checked systematically, but donors' levels deeper than 0.1 eV were 0.3 eV from measured ones on average, and anion vacancies' 0.5 eV; those tests had no host whose gap r²SCAN closes."}, "notes": ["Where Ag has a partly filled d or f shell, its levels are less sure, since its structures and spins come from semilocal functionals, and a hybrid too can misplace such a shell.", "A shallow level's depth isn't the hybrid's own, since the model takes its mass and permittivity from the study in r²SCAN.", "The remaining notes are on the crystal's structure and ground state.", "r²SCAN puts Cu's and Ag's filled d levels too high, so such a compound's gap is typically 0.8 to 1.5 eV too narrow, and can close."], "caution": "Some of these results are doubtful; see the notes after them.", "structure": {"origin_choice": 2, "cell": {"a": 7.024, "c": 18.122}, "sites": [["Ag", "8e", 0, 0.25, 0.111], ["Ag", "16f", 0.2022, 0, 0], ["Si", "4a", 0, 0.75, 0.125], ["Se", "4b", 0, 0.25, 0.375], ["O", "16h", 0, 0.057, 0.4268], ["O", "16h", 0, 0.0577, 0.8231]], "relaxed_in": "r²SCAN", "starting_structure": "a guess, made by putting other elements into another crystal's structure, and relaxing or resizing it with learned potentials"}, "values": {"host_band_gap_eV": 0.81, "stable_charges": [1, 0], "transition_levels": [{"charges": "+1/0", "above_valence_band_eV": 0.65, "below_conduction_band_eV": 0.16, "kind": "shallow donor"}]}, "ground_state": {"method": "r²SCAN", "program": "our DFT code", "energy_above_hull_meV_per_atom": 0, "magnetic_order": "none"}, "notes_on_the_results": {"notes": ["Charges from +3 to −1 were calculated, in a supercell of 64 atoms whose images lie 9.9 Å apart. There, at one mean-value k-point, away from Γ, VASP relaxed nine defect structures with PBEsol, and then, with r²SCAN, the best at each charge that the defect held. A relaxation stops, often at its first step in the second functional, once it is predicted to gain under 4 meV more in the first or 8 meV in the second, and that gain is counted. One that runs out of steps may have up to 50 meV left. The size correction (after Kumagai and Oba) uses a static permittivity of 8.2 to 9.0 by axis, from our DFT code's perturbation theory with r²SCAN. That functional gives this crystal next to no gap, so the permittivity is a rough one, from a coarse k-mesh that avoids the points of high symmetry.", "VASP then ran HSE06 on two of the defect's structures and on the perfect cell, with the atoms held. Those are the states that were stable in r²SCAN or might become so, with any other spin that lay lowest in PBEsol but that neither of the two could hold, and the hybrid hasn't tested any other charge. The valence-band top is the perfect cell's highest level, moved by r²SCAN's step from its k-point to the true top, and the gap of 0.8 eV is HSE06's by our DFT code.", "As the Fermi level rises through the gap, the defect's charge goes from +1 to 0. (+1/0) is shallow: no deeper state of its electron was found, and a hydrogen-like model with a calculated band mass of 0.88 free-electron masses binds it by roughly 0.16 eV. No negative state was found to be stable in the gap.", "Counting from the valence-band top, the study from r²SCAN's energies, in the same gap, has (+1/0) shallow, about 0.16 eV from the conduction-band bottom by a hydrogen-like model.", "At a charge of +1, it has 2 O at 2.31 to 2.77 Å and 4 Ag at 2.58 to 2.79 Å, and one Ag atom has moved 1.4 Å away from it.", "Only its likeliest places were calculated, so a lower one may have been missed. With so narrow a gap in r²SCAN the bands are far from parabolic, so the band mass is rough, and so is a shallow level's depth. Only the nearest neighbours are listed, so longer bonds may be left out.", "In r²SCAN the crystal's bands meet or nearly do, so its step to the valence-band top is rough."]}, "run_times": {"this_property": ["Our DFT code, r²SCAN single point (32 atoms, 32 k-points): 19 s on 4 vCPUs (AMD EPYC).", "Our DFT code, HSE06 single point, 2 runs (32 atoms, 32 k-points): 2.8 to 3.0 min each on 16 vCPUs (AMD EPYC).", "Our DFT code, HSE06 single point with band energies (32 atoms, 32 k-points, bands at 3 k-points): 2.7 min on 32 vCPUs (AMD EPYC).", "Our DFT code, r²SCAN single point with band energies (32 atoms, 75 k-points, bands at 4 k-points): 11 s on 16 vCPUs (AMD EPYC).", "Our DFT code, r²SCAN DFPT permittivity and Born charges with their ground state (32 atoms, 3×3×3 k-mesh): 12 min on 16 vCPUs (AMD EPYC).", "Our DFT code, r²SCAN DFPT Γ-point phonons with their ground state (32 atoms, 3×3×3 k-mesh): 43 min on 16 vCPUs (AMD EPYC).", "pydefect, finite-size charge corrections, 10 runs: 2 s each on 4 vCPUs (AMD EPYC), summing to 20 s.", "Its runs, timed or not, include those on the perfect crystal, and the semilocal search for the defect's structures."]}}